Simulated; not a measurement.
{"formula": "C16H8Cl3Cu2N4S4Se4", "space_group": "P-1", "property": "electric field gradients and quadrupole couplings", "method": {"name": "r²SCAN+rVV10", "program": "dft", "known_error": "In our tests on 74 crystals, 83 quadrupole couplings of various elements lay typically 10% from the measured ones, and within 25% four times in five, though small ones can be far off."}, "notes": ["The gradients are for atoms at rest. Vzz is the tensor's principal value of largest size. A coupling is the size of eQVzz/h, for the isotope's tabulated quadrupole moment Q (Stone, IAEA, INDC(NDS)-0833, 2021). A site's number counts its element's sites in the structure's order.", "Our tests had no ²H, and no ¹⁴N in a molecule. Where water or a CH₃, NH₃ or NH₄ group turns, a measured coupling is an average, and can be far smaller."], "caution": "Some of these results are doubtful; see the notes after them.", "structure": {"cell": {"a": 6.883, "b": 7.502, "c": 11.584, "alpha": 84.03, "beta": 89.89, "gamma": 79.03}, "sites": [["Cu", "2i", 0.302, 0.0526, 0.0613], ["C", "2i", 0.153, 0.5533, 0.2012], ["C", "2i", 0.1916, 0.3367, 0.3554], ["C", "2i", 0.1969, 0.4198, 0.1265], ["C", "2i", 0.2321, 0.1989, 0.2809], ["C", "2i", 0.2469, 0.0142, 0.4962], ["C", "2i", 0.2663, 0.8863, 0.5901], ["C", "2i", 0.2911, 0.7206, 0.7962], ["C", "2i", 0.3261, 0.5873, 0.7254], ["N", "2i", 0.1533, 0.5116, 0.3167], ["N", "2i", 0.2383, 0.241, 0.1664], ["H", "2i", 0.1185, 0.6967, 0.168], ["H", "2i", 0.2041, 0.452, 0.0335], ["H", "2i", 0.2958, 0.7012, 0.8902], ["H", "2i", 0.3615, 0.4428, 0.7551], ["Se", "2i", 0.1901, 0.2644, 0.5171], ["Se", "2i", 0.2768, 0.951, 0.3422], ["S", "2i", 0.2421, 0.9431, 0.7326], ["S", "2i", 0.3182, 0.6523, 0.5781], ["Cl", "1a", 0, 0, 0], ["Cl", "2i", 0.4825, 0.2161, 0.9192]], "relaxed_in": "r²SCAN+rVV10", "starting_structure": "a measured one from the Crystallography Open Database"}, "values": {"sites": {"Cu": {"Vzz_1e21_V_per_m2": -4.15, "asymmetry": 0.47, "Vzz_axis": "at 26° to its shortest bond (to N)", "isotope": "63Cu", "quadrupole_coupling_size_MHz": 22.1, "highest_NQR_line_MHz": 11.4}, "C1": {"Vzz_1e21_V_per_m2": 2.93, "asymmetry": 0.88}, "C2": {"Vzz_1e21_V_per_m2": -1.52, "asymmetry": 0.6}, "C3": {"Vzz_1e21_V_per_m2": -2.74, "asymmetry": 0.75}, "C4": {"Vzz_1e21_V_per_m2": -1.26, "asymmetry": 0.39}, "C5": {"Vzz_1e21_V_per_m2": 2.19, "asymmetry": 0.03}, "C6": {"Vzz_1e21_V_per_m2": 1.99, "asymmetry": 0.32}, "C7": {"Vzz_1e21_V_per_m2": -2.46, "asymmetry": 0.11}, "C8": {"Vzz_1e21_V_per_m2": -2.48, "asymmetry": 0.15}, "N1": {"Vzz_1e21_V_per_m2": -9.65, "asymmetry": 0.22, "isotope": "14N", "quadrupole_coupling_size_MHz": 4.77, "highest_NQR_line_MHz": 3.84}, "N2": {"Vzz_1e21_V_per_m2": -6.89, "asymmetry": 0.12, "isotope": "14N", "quadrupole_coupling_size_MHz": 3.41, "highest_NQR_line_MHz": 2.65}, "H1": {"Vzz_1e21_V_per_m2": 2.71, "asymmetry": 0.08, "isotope": "2H", "quadrupole_coupling_size_MHz": 0.187, "highest_NQR_line_MHz": 0.144}, "H2": {"Vzz_1e21_V_per_m2": 2.83, "asymmetry": 0.08, "isotope": "2H", "quadrupole_coupling_size_MHz": 0.196, "highest_NQR_line_MHz": 0.151}, "H3": {"Vzz_1e21_V_per_m2": 2.82, "asymmetry": 0.08, "isotope": "2H", "quadrupole_coupling_size_MHz": 0.195, "highest_NQR_line_MHz": 0.15}, "H4": {"Vzz_1e21_V_per_m2": 2.74, "asymmetry": 0.08, "isotope": "2H", "quadrupole_coupling_size_MHz": 0.189, "highest_NQR_line_MHz": 0.146}, "Se1": {"Vzz_1e21_V_per_m2": -45.4, "asymmetry": 0.67}, "Se2": {"Vzz_1e21_V_per_m2": -47.6, "asymmetry": 0.64}, "S1": {"Vzz_1e21_V_per_m2": 18.8, "asymmetry": 0.78, "isotope": "33S", "quadrupole_coupling_size_MHz": 31.6, "highest_NQR_line_MHz": 17.3}, "S2": {"Vzz_1e21_V_per_m2": 18.6, "asymmetry": 0.81, "isotope": "33S", "quadrupole_coupling_size_MHz": 31.1, "highest_NQR_line_MHz": 17.2}, "Cl1": {"Vzz_1e21_V_per_m2": 13.3, "asymmetry": 0.16, "isotope": "35Cl", "quadrupole_coupling_size_MHz": 26.3, "highest_NQR_line_MHz": 13.2}, "Cl2": {"Vzz_1e21_V_per_m2": -7.11, "asymmetry": 0.71, "isotope": "35Cl", "quadrupole_coupling_size_MHz": 14.0, "highest_NQR_line_MHz": 7.59}}}, "ground_state": {"method": "r²SCAN+rVV10", "program": "dft", "energy_above_hull_meV_per_atom": 368, "magnetic_order": "none"}, "notes_on_the_results": {"notes": ["By Löwdin's projections, Cu's d orbitals hold 9.74 electrons, and dxy + dx²−y² − (dxz + dyz)/2 − dz² is +0.08, with z along the axis of Vzz. These counts move charge from anions to cations, so they compare only between sites with like neighbours, and to about 0.03 electron. A positive imbalance makes Vzz more positive, but uneven p orbitals, which aren't counted, often outweigh it.", "At C1, C2, C3, C4, C5, C6, C7, C8, N1, N2, H1, H2, H3, H4, Se1, Se2, S1, S2, Cl1 and Cl2, a coarser mesh of k-points may change the gradient by up to a quarter, or by 0.04 × 10²¹ V/m² where it is small.", "Where the asymmetry is near 1, Vzz's sign and axis say little.", "The remaining notes are on the crystal's structure and ground state.", "The ground state's Fermi level lies about 0.2 eV below a gap of about 0.8 eV, with 1 hole between them for every 41 atoms."]}, "run_times": {"this_property": ["r²SCAN+rVV10 single point with electric field gradients, 2 runs (41 atoms): 49 s (100 k-points) and 1.7 min (192 k-points) on 16 vCPUs (AMD EPYC).", "r²SCAN+rVV10 single point (41 atoms, 168 k-points): 1.8 min on 16 vCPUs (AMD EPYC).", "Together these used 68 vCPU-minutes."]}}